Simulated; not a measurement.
{"formula": "InN", "space_group": "P6_3mc", "property": "point defect", "of": {"defect": "N vacancy"}, "method": {"name": "r²SCAN supercell at one k-point, searched from several starting structures in PBEsol, corrected for its size, and set against HSE06's band edges, with the energies of the states that are stable or nearly so from a larger supercell of 140 atoms", "program": "VASP 6.6.1, with our DFT code for the band edges and the permittivity, and pydefect 0.10.1 for the correction", "known_error": "Seven anion vacancies' levels were 0.6 eV from measured ones on average; formation energies were 0.5 eV off for Schottky and Frenkel pairs, nearly all in halides, and a like calculation of neutral oxygen vacancies was 0.8 eV off; those tests had no larger supercell and no host whose gap r²SCAN closes."}, "caution": "Some of these results are doubtful; see the notes after them.", "values": {"host_band_gap_eV": 0.67, "stable_charges": [1, 0], "further_charges_may_be_stable": true, "transition_levels": [{"charges": "+1/0", "above_valence_band_eV": 0.67, "below_conduction_band_eV": 0.0, "kind": "shallow donor"}], "formation_energy_with_fermi_level_at_valence_band_top_eV": {"+1": -0.07, "0": 0.6}, "formation_energy_with_fermi_level_in_mid_gap_eV": 0.27, "growth_for_these_energies": {"chemical_potentials_from_elements_at_0_K_eV": {"N": -0.2}, "in_equilibrium_with": ["elemental In"]}}, "structure": {"cell": {"a": 3.548, "c": 5.722}, "sites": [["In", "2b", "1/3", "2/3", 0], ["N", "2b", "1/3", "2/3", 0.3794]], "relaxed_in": "r²SCAN", "starting_structure": "a measured one from the Crystallography Open Database"}, "ground_state": {"method": "r²SCAN", "program": "our DFT code", "energy_above_hull_meV_per_atom": 0, "magnetic_order": "none"}, "notes_on_the_results": {"notes": ["Charges from +3 to +1 were calculated, in a supercell of 72 atoms whose images lie 10.6 Å apart. There, at one mean-value k-point, away from Γ, VASP relaxed six defect structures with PBEsol, and then, with r²SCAN, the best at each charge that the defect held. A relaxation stops, often at its first step in the second functional, once it is predicted to gain under 4 meV more in the first or 8 meV in the second, and that gain is counted. One that runs out of steps may have up to 50 meV left. The size correction (after Kumagai and Oba) uses a static permittivity of 13.3 to 15.8 by axis, from our DFT code's perturbation theory with r²SCAN. That functional gives this crystal a direct gap of only 0.07 eV, so the permittivity is a rough one, from a coarse k-mesh that avoids the points of high symmetry.", "Aligned by the mean electrostatic potential, HSE06's valence-band top lies 0.47 eV below r²SCAN's, and its conduction-band bottom 0.12 eV above r²SCAN's, whose gap is 0.08 eV with the supercell's settings. Unless it is said below, a deep level stays put while those edges move, so its depth changes by that edge's shift.", "With r²SCAN, VASP also relaxed the states that are stable or nearly so in a larger supercell, of 140 atoms whose images lie 13.6 Å apart, and corrected them likewise. That changed their energies by +0.11 eV at +1. The results include those changes, while the structures and any other state's energy are the first cell's. Counting from the valence-band top, the first cell alone gave (+1/0) shallow, under 0.01 eV from the conduction-band bottom by a hydrogen-like model. A still larger cell might move the formation energy by up to as much again, either way.", "The level (+1/0) is shallow: no supercell had that charge, and a hydrogen-like model with a calculated band mass of 0.062 free-electron masses binds it by under 0.01 eV.", "At a charge of +1, its 4 nearest In (at first 2.16 Å away) move by under 0.05 Å on average.", "By these energies the crystal can't form from N₂ at 1000 K and 1 bar (−1.03 eV for N), so the growth that needs the least of that gas is taken, whether or not it is the best.", "No run was made at a charge of 0, so a deeper state there isn't ruled out. No run was made at a negative charge, since the search stops where PBEsol shows no level of the defect's own for more electrons, so such a state isn't ruled out.", "With the Fermi level less than 0.07 eV above the valence-band top its energy is below zero, so it would form until it had pushed the Fermi level back.", "With so narrow a gap in r²SCAN the bands are far from parabolic, so the band mass is rough, and so is a shallow level's depth.", "The remaining notes are on the crystal's structure and ground state.", "In r²SCAN, a gap as narrow as this crystal's is often half the real one, or less."]}, "run_times": {"this_property": ["Our DFT code, r²SCAN single point, 2 runs (4 atoms): 3 s (196 k-points) and 9 s (4,332 k-points) on 4 vCPUs (AMD EPYC).", "Our DFT code, HSE06 single point with band energies, 2 runs (4 atoms, 320 k-points): 15 s (bands at 1 k-point) and 22 s (bands at 3 k-points) on 16 vCPUs (AMD EPYC).", "Our DFT code, r²SCAN single point with band energies (4 atoms, 320 k-points, bands at 4 k-points): 4 s on 4 vCPUs (AMD EPYC).", "Our DFT code, r²SCAN DFPT permittivity and Born charges with their ground state (4 atoms, 144 k-points): 38 s on 4 vCPUs (AMD EPYC).", "Our DFT code, r²SCAN DFPT Γ-point phonons with their ground state (4 atoms, 144 k-points): 2.7 min on 4 vCPUs (AMD EPYC).", "pydefect, finite-size charge corrections, 8 runs: 2 s each on 4 vCPUs (Intel Xeon), summing to 16 s.", "Its runs, timed or not, include those on the perfect crystal, and any on an element, but not those behind its hull of competing phases."]}}